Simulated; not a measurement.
{"formula": "K3CeNp3S8", "space_group": "R-3m", "property": "Mössbauer parameters", "of": {"nucleus": "237Np"}, "method": {"name": "r²SCAN+rVV10", "program": "dft", "known_error": "In our tests its isomer shifts missed 6 measured ones by 6 mm/s on average, of a range of 92."}, "notes": ["The parameters are for atoms at rest. They are calculated with harder PAW data than usual. Velocities are for the γ ray of 59.54 keV. The coupling is eQVzz, for the ground level's tabulated quadrupole moment Q of +3886 mb (Stone, IAEA, INDC(NDS)-0833, 2021).", "The isomer shift is against NpAl₂, from the density at the nucleus by a straight line that is fitted to the measured shifts of 6 sites. So few sites, of which only one is in a metal, make the known error itself unsure. The one of Np(VI) was missed by 16 mm/s when it was left out of the fit. We haven't compared this nucleus's calculated couplings with measured ones.", "Spin–orbit coupling is left out, which can move the gradients at and beside Ce and Np. In our tests it moved some heavy elements' by next to nothing, and Bi's in Bi₂Se₃ by over half.", "The gradients are those of the magnetic state, whose order, uneven filling of the orbitals or slight distortion can give a site a gradient or an asymmetry that the structure's symmetry forbids.", "The remaining notes are on the crystal's structure and ground state.", "r²SCAN leaves the 4f electron of trivalent Ce at the Fermi level, which can make an insulator a metal. A partly filled 4f shell has several states in r²SCAN, and a calculation can end in one that is up to 0.1 eV per atom above the lowest.", "A partly filled 5f shell has several states in r²SCAN, and a calculation can end in one that is up to 0.1 eV per atom above the lowest, with another gap and another ranking of the magnetic orders.", "The ground state's moments on neptunium are the spins alone, without the orbital moments that spin–orbit coupling brings. The real moments on neptunium, and their order, may be quite different, or they may vanish.", "r²SCAN+rVV10 can give a metal moments that are too large, or that the real one lacks, and can choose the wrong order."], "structure": {"cell": {"a": 8.216, "c": 21.888}, "sites": [["K", "9d", 0.5, 0, 0.5], ["Ce", "3a", 0, 0, 0], ["Np", "9e", 0.5, 0, 0], ["S", "6c", 0, 0, 0.2651], ["S", "18h", 0.1658, 0.8342, 0.5993]], "relaxed_in": "r²SCAN+rVV10", "starting_structure": "a calculated one from the Alexandria database"}, "values": {"sites": {"Np": {"isomer_shift_mm_per_s": 15, "quadrupole_coupling_mm_per_s": null}}}, "ground_state": {"method": "r²SCAN+rVV10", "program": "dft", "energy_above_hull_meV_per_atom": 25, "magnetic_order": "antiferromagnetic"}, "notes_on_the_results": {"notes": ["At Np the calculation gives a quadrupole coupling eQVzz of +36.01 mm/s, from Vzz = +18.4 at 63° to its shortest bond (to S) and η = 0.31 (a coarser mesh of k-points changes it by 7.27 mm/s), with Vzz in 10²¹ V/m².", "No quadrupole coupling is given as a value, since the f shell may be partly filled, and this calculation can't be relied on for which of its orbitals are filled.", "No hyperfine field is given, since at Np it usually comes mostly from the 5f electrons' orbital moment, which needs spin–orbit coupling.", "The remaining notes are on the crystal's structure and ground state.", "The ground state's Fermi level lies about 0.2 eV below a gap of about 0.5 eV, with 2 holes between them for every 30 atoms. r²SCAN puts the filled 5f levels of neptunium too high and the empty ones too low, which can close a gap."]}, "run_times": {"this_property": ["r²SCAN+rVV10 single point with electric field gradients, with its SCF unconverged (30 atoms, 196 k-points, spin-polarised, 800 eV cutoff): 22 min on 32 vCPUs (Intel Xeon).", "r²SCAN+rVV10 single point with electric field gradients, with its SCF unconverged (30 atoms, 64 k-points, spin-polarised, 800 eV cutoff): 40 min on 16 vCPUs (Intel Xeon).", "r²SCAN+rVV10 single point with electric field gradients, 2 runs (30 atoms, spin-polarised, 800 eV cutoff): 46 min (64 k-points) and 63 min (196 k-points) on 32 vCPUs (Intel Xeon).", "Together these used 81 vCPU-hours."]}}